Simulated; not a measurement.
{"formula": "YBiOSe2", "space_group": "P4/nmm", "property": "band gap under pressure", "method": {"name": "r²SCAN+rVV10, from cells of slightly less and more volume with the shape and atoms relaxed, at 0 K", "program": "dft", "known_error": "In our tests of r²SCAN on nine mostly stiff crystals without moments, the gap's dE/d ln V was on average 1.0 eV from the measured one and its dE/dP 7 meV per GPa, though a soft crystal's error per GPa can be many times that."}, "notes": ["Its molecules, chains or layers are only weakly bound to one another, so the modulus, and any slope per GPa, is rough.", "The remaining notes are on the crystal's structure and ground state.", "The ground state's two gaps alone don't show whether spin–orbit coupling has inverted the bands.", "Without spin–orbit coupling, the gap in r²SCAN+rVV10 of a compound of Pb, Bi or Po can be far wider than the real one, as it is in PbTe and Bi₂Te₃.", "With spin–orbit coupling a gap in r²SCAN+rVV10 is usually too narrow, unless the bands are inverted, so it needn't be nearer the real one than the gap without."], "caution": "Some of these results are doubtful; see the notes after them.", "values": {"gap_slope_with_pressure_meV_per_GPa": -31.9, "gap_slope_with_log_volume_eV": 2.0, "least_direct_gap_slope_with_log_volume_eV": 2.22, "hydrostatic_bulk_modulus_GPa": 62.6}, "structure": {"origin_choice": 2, "cell": {"a": 3.99, "c": 14.658}, "sites": [["Y", "2c", 0.25, 0.25, 0.0733], ["Bi", "2c", 0.25, 0.25, 0.6404], ["O", "2a", 0.75, 0.25, 0], ["Se", "2c", 0.25, 0.25, 0.4014], ["Se", "2c", 0.25, 0.25, 0.8208]], "relaxed_in": "r²SCAN+rVV10", "starting_structure": "a calculated one from the Alexandria database"}, "ground_state": {"method": "r²SCAN+rVV10", "program": "dft", "energy_above_hull_meV_per_atom": 56, "band_gap_eV": 0.87, "band_gap_with_spin_orbit_eV": 0.31, "magnetic_order": "none"}, "notes_on_the_results": {"notes": ["With 2% less and more volume (steps of 0.02 in ln V), and the shape and atoms relaxed, the pressure changes by +1.34 and −1.16 GPa, which is a bulk modulus of 62.6 GPa. Each 1% of volume changes a by 0.20% and c by 0.59%.", "The r²SCAN+rVV10 gap changes by −42 meV when squeezed and by +38 meV when stretched, so dE/d ln V is 2.00 eV and dE/dP is −31.9 meV per GPa.", "The least direct gap changes by −47 meV when squeezed and by +42 meV when stretched, so its dE/d ln V is 2.22 eV and its dE/dP is −35.4 meV per GPa.", "Spin–orbit coupling more than halves the gap in r²SCAN+rVV10, so these values, which leave it out, may be far off."]}, "run_times": {"this_property": ["r²SCAN+rVV10 relaxation in a fixed cell, 7 runs (10 atoms, 196 k-points): from 11 s to 18 s (both of those: 4 steps) on 16 vCPUs, summing to 99 s.", "r²SCAN+rVV10 single point with band energies, 3 runs (10 atoms): from 13 s (36 k-points, bands at 34 k-points) to 16 s (128 k-points, bands at 34 k-points) on 4 vCPUs (AMD EPYC), summing to 43 s.", "Together these used 29 vCPU-minutes."]}}